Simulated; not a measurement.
{"formula": "Hf9InSn2", "space_group": "P4/mmm", "property": "optical response and colour of a metal", "method": {"name": "r²SCAN", "program": "dft", "known_error": "In our tests on 21 metals, its reflectance near 633 nm missed the measured one by 4 percentage points in the median, but by 19 to 28 in copper, TiN and AuAl₂, and in an earlier test by 38 in VN."}, "notes": ["The spectrum is that of independent particles, without local fields or spin–orbit coupling. The free electrons' damping isn't calculated, but taken as 0.1 eV. The transitions between bands are smeared by 0.1 eV, and their lifetimes, which would smooth peaks and dips, are left out.", "A reflectance is a flat surface's at normal incidence, and the colour is that of its mirror reflection in daylight. They and ε are means over polarisations. The film is free-standing and has that mean ε, and the sunlight is AM1.5G. The sphere is far smaller than the wavelength, and a value for a range is a mean over photon energy. The dip is the lowest clear local minimum from 390 to 750 nm, and its place is only rough.", "The lowest plasmon is taken as the first energy at which ε₁ rises through zero with an ε₂ under 2, or under 5 if that zero is sharp. The strongest peak of energy loss can lie far higher. Over 8 eV ε₁ often grazes zero, so the plasmon can be many eV wide, and another zero could have counted. Its energy hasn't been tested against measurement."], "values": {"unscreened_plasma_energy_of_free_electrons_eV": 3.03, "least_unscreened_plasma_energy_over_polarisations_eV": 2.65, "polarisation_of_plasmon_and_onset": "across c", "lowest_plasmon_eV": 16.85, "interband_onset_eV": null, "reflectance_percent": {"450 nm": 50, "550 nm": 50, "633 nm": 62, "650 nm": 63}, "permittivity_at_633_nm": {"ε1": -8.1, "ε2": 18}, "dip_in_reflectance": {"wavelength_nm": 390, "reflectance_percent": 48}, "interband_ε2": {"0.5 eV": 79, "0.75 eV": 53, "1 eV": 48, "1.25 eV": 41, "1.5 eV": 32, "2 eV": 16, "3 eV": 14, "5 eV": 8.5}, "plasmonic_quality_−ε1/ε2_at_633_nm": 0.45, "colour_CIELAB": {"L*": 77, "a*": 6, "b*": 2, "C*": 6}, "sunlight_absorbed_by_an_opaque_piece_percent": 39, "daylight_through_a_10_nm_film_percent": 28, "width_of_hyperbolic_range_eV": 0.0, "absorption_of_a_small_sphere_in_water_um2_per_um3": {"400 to 700 nm": 16, "700 to 1350 nm": 4.1}, "mean_interband_ε2_from_800_to_2500_nm": 48}, "structure": {"cell": {"a": 4.412, "c": 13.267}, "sites": [["Hf", "1a", 0, 0, 0], ["Hf", "2e", 0, 0.5, 0.5], ["Hf", "2g", 0, 0, 0.3325], ["Hf", "4i", 0, 0.5, 0.1667], ["In", "1c", 0.5, 0.5, 0], ["Sn", "2h", 0.5, 0.5, 0.3345]], "relaxed_in": "r²SCAN", "starting_structure": "a calculated one from the Alexandria database"}, "ground_state": {"method": "r²SCAN", "program": "dft", "energy_above_hull_meV_per_atom": 17, "magnetic_order": "none"}, "notes_on_the_results": {"notes": ["The free electrons' plasma energy is 3.03 eV (3.2 across c and 2.6 along c). The plasmon is given for light polarised across c, where the crystal conducts best. That polarisation's ε₁ first rises through zero at 0.86 eV, but with an ε₂ of 50 that is too damped to count as a plasmon. The lowest zero that is sharp, or has little loss, is the plasmon at 16.85 eV.", "For light polarised across c, the ε₂ of the transitions between bands is already over 1 at 0.3 eV, the lowest energy that is looked at, so no onset is given. A clear window, in which it stays under 1 just above the plasmon, is looked for only where the plasmon lies under 5 eV.", "The absorption of a small sphere of it in water has no strong, clear peak between 0.5 and 5 eV, but rises to 53 μm² per μm³ by 5 eV. The sphere's plasmon needs ε₁ near −3.5 and a small ε₂.", "From 4.85 eV to 5.14 eV, ε₁ is negative for one polarisation and positive for another, and that is the widest of several such stretches. But to count as hyperbolic it has to be larger in size than ε₂ in both, and no such range is 0.05 eV wide. Within that stretch it comes nearest at 4.89 eV, where ε is −0.34 + 8.2i across c and 0.29 + 8.1i along c."]}, "run_times": {"this_property": ["r²SCAN single point with independent-particle optics (12 atoms, 256 k-points, 128-point k-mesh for the optics, 258 bands, k·p interpolation between the k-points): 2.2 min on 4 vCPUs (AMD EPYC)."]}}